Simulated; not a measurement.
{"formula": "Ba2SrAl2P4", "space_group": "C2/m", "property": "barrier to an ion's migration", "of": {"ion": "Ba", "charge": 2, "mechanism": "interstitial", "path": "the easiest"}, "method": {"name": "HSE06 in a supercell, on paths from nudged elastic bands in the learned potential PET-MAD", "program": "The DFT code, with UPET 0.3.1 and ASE 3.30 for the paths", "known_error": "In our tests on 21 barriers of charged defects in insulators, nearly all of them vacancies, HSE06 missed the measured one by 0.16 eV on average and was too low in 17, where r²SCAN missed by 0.13 eV."}, "notes": ["The barrier is the least energy, above the lowest form of one isolated interstitial, at which the hops that were found join into an endless path. The energy to make the interstitial, its binding to other defects, and zero-point motion are left out.", "The potential's own figures and the hops' lengths come from structures that the learned potential PET-MAD relaxed and DFT didn't. The potential was trained on r²SCAN, and has no notion of charge.", "HSE06 samples the supercell's whole zone with a mesh of 4 k-points.", "Within one search, any second potential only recalculates the energies, with no atom moved, and its figures aren't given here.", "The search follows a limited number of forms and hops, and can miss a lower path.", "Fixed settings of the search for hops, unless a run says otherwise: BFGS relaxes the defect's forms to 0.015 eV/Å or for 150 steps, whichever comes first. Each hop is first relaxed halfway along, in up to 5 of the roomiest ways past the atoms in between. Only hops that may bear on a barrier, and a few more, get a band, by one of those ways. Another way gets one only if its middle lies below that band's top, so a lower way can be missed. A band starts with 5 to 9 images between its ends, and has springs of 1 eV/Å² and the improved tangent. FIRE moves it to 0.3 eV/Å or for 25 steps, and then, with its top image climbing and looser limits for the others, to 0.04 eV/Å or for 80 steps. A band that passes a resting place is split there. A top image that hasn't settled is then moved on its own, by BFGS. A hop is given up if its ends relax to other places, if over 0.12 eV/Å is left on its top image, or if an atom jumps over 2.2 Å between images. In a larger cell BFGS relaxes each form and saddle to 0.01 eV/Å or for 110 steps, with a saddle kept from moving along its unstable mode, or along its band if none is found. It counts as lost there if its fastest atom's distance to one of its 4 nearest neighbours changes by over 0.3 Å. Any band still running 120 minutes into the search is stopped, and so is any relaxation at 180 minutes.", "Fixed settings of the denser bands in PET-MAD: up to 12 hops that still have no saddle, and may decide the easiest path or the barrier that was asked for, get such bands from two starts, and keep the lower. Those have 7 to 35 images between their ends, whatever number the run has set, and springs of 5 eV/Å². FIRE moves them whole for up to 250 steps, and only then do their top images climb, by BFGS. They are given up 220 minutes into the search, and in this potential the search's other two limits on time are 180 minutes longer than usual.", "Fixed settings of DFT's correction of a hop: it takes up to 10 quasi-Newton steps, which start from the potential's force constants and move no atom over 0.2 Å. They end once the next is predicted to change the energy by under 0.02 eV, or 0.06 after the last that is allowed, and that change is added. A saddle whose first forces reach 0.15 eV/Å (rms) is also tested by a step off it, if any step is left. HSE06 takes its own such steps after the semilocal functional's, from that one's geometry and force constants wherever it has settled the cell."], "caution": "Some of these results are doubtful; see the notes after them.", "structure": {"cell": {"a": 15.961, "b": 4.06, "c": 7.732, "beta": 111.05}, "sites": [["Ba", "4i", 0.1235, 0, 0.5438], ["Sr", "2a", 0, 0, 0], ["Al", "4i", 0.3275, 0, 0.0269], ["P", "4i", 0.2125, 0, 0.1707], ["P", "4i", 0.4684, 0, 0.2558]], "relaxed_in": "r²SCAN+rVV10", "starting_structure": "a calculated one from the Alexandria database"}, "values": {"barrier_eV": 1.13, "path_crosses_the_crystal": "along b", "hops_calculated_in_DFT": [{"between": "two like interstitial sites", "atoms_move_by_Å": [2.65, 2.65], "saddle_above_the_lowest_form_eV": 1.13}], "neighbours_of_the_ion_that_moves_farthest": {"at_the_limiting_saddle": "3 P at 2.89 to 3.11 Å, 2 more P at 3.45 Å and 2 Al at 3.79 to 4.01 Å", "nearest_other_atom_there": "Ba at 3.14 Å", "nearest_P_there_had_they_not_moved": "2.81 to 3.05 Å", "nearest_P_when_it_is_on_its_lattice_site": "7 at 3.21 to 3.64 Å"}, "by_the_learned_potential_alone": {"barrier_without_size_correction_eV": null, "energies_along_the_limiting_hop_without_size_correction_eV": [0.0, 0.22, 0.62, 0.9, 0.96, 0.87, 0.6, 0.2, 0.0], "limiting_hop_bows_by_Å": 0.0}}, "ground_state": {"method": "r²SCAN+rVV10", "program": "dft", "energy_above_hull_meV_per_atom": 30, "magnetic_order": "none"}, "notes_on_the_results": {"notes": ["The supercell has 54 atoms and repeats every 10.8 Å, with the crystal's lattice held. The interstitial is made by adding Ba²⁺, against a uniform background charge, so no polaron goes with it. The lattice is r²SCAN+rVV10's, and HSE06's own could give another barrier. Nothing is added to HSE06 for the dispersion forces that the ground state's method has. The potential has no notion of charge, so its own energies may be those of another charge.", "As the potential relaxes it in this supercell, without DFT, the interstitial is at (0.33, 0.00, 0.62), with 4 P at 2.95 to 3.27 Å, 1 Al at 3.34 Å and 3 Ba at 3.16 to 3.38 Å.", "The barrier isn't corrected for the strain between the defect and its periodic copies, which is often worth 0.1 eV. The potential's correction, from a cell of 324 atoms (21.6 Å), wasn't applied, since its energies shift there against each other by up to 0.31 eV, which is more than strain would explain, so the cell's size may matter more than usual. With the larger cell's energies, the potential's own barrier would go from 0.96 to 0.65 eV. No elastic band was run there, and its forms and saddles were only relaxed again, so one of them may have turned into another. By a sum over point charges, the charge's interaction with its copies makes the barrier too high by about 0.5 eV divided by the static permittivity, which wasn't calculated.", "For comparison, r²SCAN+rVV10 by the DFT code puts the limiting saddle 1.10 eV above the same form of the interstitial, in the same supercell, where HSE06 has 1.13.", "On the interstitial and the saddle as r²SCAN+rVV10 had relaxed them, HSE06 found forces of 0.06 and 0.06 eV/Å (rms), for which the change from relaxing, under 0.02 eV, was only estimated.", "Of 5 candidate hops, the potential has a finished band for 4. The search dropped 1 of the 5 beforehand, for lying over about 5 eV halfway or for sliding to another resting place. With no correction for the cell's size, it has the limiting hop's top at 0.96 eV. The lowest hops that this calculation left to the potential are one of 3.20 Å, with its top at 1.44 eV; one in which 2 atoms move, but not in step, by 5.10 and 2.65 Å, at 1.44 eV; one in which 2 atoms move together, by 5.36 and 2.65 Å, at 2.74 eV.", "The potential's own barrier has no value, since the top of a hop that may decide the barrier changes from 0.96 to 0.65 eV between supercells of 54 and 324 atoms. Taken as they stand, its energies give 0.96 eV in this supercell.", "The remaining notes are on the crystal's structure and ground state.", "At its size, the gap in r²SCAN+rVV10 is typically 20 to 40% too narrow, by our tests, and can be under half the real one."]}, "run_times": {"this_property": ["HSE06 single point, 3 runs: from 9 s (9 atoms, 36 k-points) to 1.9 min (55 atoms, 4 k-points, charged cell) on 16 vCPUs (Intel Xeon), summing to 3.9 min.", "r²SCAN+rVV10 single point (9 atoms, 36 k-points): 8 s on 4 vCPUs (Intel Xeon).", "r²SCAN+rVV10 single point, 4 runs (55 atoms, 4 k-points, charged cell): 9 to 14 s each on 16 vCPUs (Intel Xeon), summing to 45 s.", "The learned potential PET-MAD, relaxations and nudged elastic bands for an interstitial's hops, then single points of the smaller cell in PET-OMat (55 atoms, at least 4 paths, minima and saddles relaxed again with 325 atoms): 7.9 min on 16 vCPUs (AMD EPYC).", "The learned potential PET-MAD, finite-difference Hessian to precondition DFT's steps, 2 runs (55 atoms): 57 to 59 s each on 4 vCPUs (AMD EPYC).", "Together these used 3.5 vCPU-hours."]}}